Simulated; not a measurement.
{"formula": "Sc5Ni3", "space_group": "P6_3/mcm", "property": "plasma frequency and Fermi velocity", "method": {"name": "r²SCAN", "program": "The DFT code and BoltzTraP2 26.3.1", "known_error": "In our tests on 28 metals, its plasma frequencies missed the measured ones by 13% in the median and were mostly too high, most of all in the magnets Fe and FeSn, at 1.7 and 2.6 times the measured."}, "notes": ["BoltzTraP2 interpolated the bands from 1037 irreducible k-points. The sums over the Fermi surface are at 300 K, without spin–orbit coupling. The plasma frequency is Drude's, unscreened. All electrons are taken to have one mean free path λ, which isn't calculated. Correlations that make electrons heavier are left out."], "values": {"plasma_frequency_eV": 2.59, "rms_fermi_velocity_1e5_m_per_s": 2.17, "resistivity_times_mean_free_path_1e-16_ohm_m2": 16.8, "lowest_plasma_frequency_eV": 2.22, "highest_plasma_frequency_eV": 3.21, "resistivity_times_mean_free_path_along_best_axis_1e-16_ohm_m2": 11.2, "resistivity_times_mean_free_path_along_worst_axis_1e-16_ohm_m2": 22.3}, "structure": {"cell": {"a": 7.724, "c": 5.546}, "sites": [["Sc", "4d", "1/3", "2/3", 0], ["Sc", "6g", 0.2444, 0, 0.25], ["Ni", "6g", 0.5964, 0, 0.25]], "relaxed_in": "r²SCAN", "starting_structure": "a calculated one from the Alexandria database"}, "ground_state": {"method": "r²SCAN", "program": "dft", "energy_above_hull_meV_per_atom": 58, "magnetic_order": "none"}, "notes_on_the_results": {"notes": ["The plasma frequency is 2.22 eV in the ab plane and 3.21 along c, with a root mean square of 2.59. On their own k-mesh, these sums have 0.98 states per eV and atom at the Fermi level.", "The resistivity times λ is 22.3 × 10⁻¹⁶ Ω m² in the ab plane and 11.2 along c, with a harmonic mean of 16.8."]}, "run_times": {"this_property": ["r²SCAN single point with band energies, 10 runs (16 atoms, 175 k-points): from 12 s (bands at 35 k-points) to 62 s (bands at 519 k-points) on 16 vCPUs (Intel Xeon), summing to 6.6 min.", "BoltzTraP2, band interpolation and Boltzmann transport, 5 runs (16 atoms, 10 bands): from 3 s (35 irreducible k-points) to 14 s (1,037 irreducible k-points) on 4 vCPUs (Intel Xeon), summing to 27 s.", "Together these used 1.8 vCPU-hours."]}}